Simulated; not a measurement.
{"formula": "K2LiGaF6", "space_group": "Fm-3m", "property": "point defect", "of": {"defect": "K on Li's site"}, "method": {"name": "HSE06 supercell at one k-point, with the atoms held where r²SCAN left them after a search in PBEsol, and corrected for its size", "program": "VASP 6.6.1, with our DFT code for the band gap and the permittivities, and pydefect 0.10.1 for the correction", "known_error": "This sort of defect wasn't checked systematically, but donors' levels deeper than 0.1 eV were 0.3 eV from measured ones on average, and anion vacancies' 0.5 eV; it binds localised holes less deeply than our study in r²SCAN, by up to 2 eV in the widest gaps."}, "notes": ["An electron that might trap itself beside it wasn't sought.", "The remaining notes are on the crystal's structure and ground state.", "The gap of a halide in r²SCAN is typically 25 to 35% too narrow, by our tests."], "caution": "Some of these results are doubtful; see the notes after them.", "values": {"stable_charges": null, "transition_levels": null}, "structure": {"cell": {"a": 7.926}, "sites": [["K", "8c", 0.25, 0.25, 0.25], ["Li", "4a", 0, 0, 0], ["Ga", "4b", 0.5, 0.5, 0.5], ["F", "24e", 0.2604, 0, 0]], "relaxed_in": "r²SCAN", "starting_structure": "a calculated one from the Materials Project"}, "ground_state": {"method": "r²SCAN", "program": "our DFT code", "energy_above_hull_meV_per_atom": 0, "magnetic_order": "none"}, "notes_on_the_results": {"notes": ["Charges from +2 to −2 were calculated, in a supercell of 60 atoms whose images lie 9.7 Å apart. There, at one mean-value k-point, away from Γ, VASP relaxed 15 defect structures with PBEsol, and then, with r²SCAN, the best at each charge that the defect held. A relaxation stops, often at its first step in the second functional, once it is predicted to gain under 4 meV more in the first or 8 meV in the second, and that gain is counted. One that runs out of steps may have up to 50 meV left. The size correction (after Kumagai and Oba) uses a static permittivity of 7.3.", "VASP then ran HSE06 on four of the defect's structures and on the perfect cell, with the atoms held. Those are the states that were stable in r²SCAN or might become so, and the hybrid hasn't tested any other charge. The valence-band top is the perfect cell's highest level, moved by r²SCAN's step from its k-point to the true top, and the gap of 9.0 eV is HSE06's by our DFT code.", "Its levels in HSE06 aren't settled, since the study in r²SCAN, with self-interaction taken out, traps a hole on it, and the hybrid binds it less than that study does, and by under 0.6 eV if at all, on a structure from that study.", "Counting from the valence-band top, the study from r²SCAN's energies, in the same gap, has (+1/0) at 2.15 eV; (0/−2) at 8.26 eV. That study's energy at a charge of +1 isn't plain r²SCAN's, whose self-interaction tends to spread a carrier. The trapped hole's energy is taken from its orbital, as calculated in the same structure without that carrier. Not all of that study's levels are settled.", "These further numbers aren't settled. By HSE06's own states, at +1, 0, −1 and −2, (+1/0) lies 0.60 eV above the valence-band top, and (0/−2) lies 0.76 eV below the conduction-band bottom."]}, "run_times": {"this_property": ["Our DFT code, r²SCAN single point (10 atoms, 4×4×4 k-mesh): 4 s on 4 vCPUs (Intel Xeon 6975P-C).", "Our DFT code, HSE06 single point (10 atoms, 4×4×4 k-mesh): 14 s on 16 vCPUs (Intel Xeon).", "Our DFT code, r²SCAN single point with band energies (10 atoms, 5×5×5 k-mesh, bands at 4 k-points): 8 s on 4 vCPUs (Intel Xeon).", "Our DFT code, r²SCAN DFPT Γ-point phonons, permittivity and Born charges with their ground state (10 atoms, 4×4×4 k-mesh, further k-points of its own for the field's response): 56 s on 4 vCPUs (Intel Xeon).", "pydefect, finite-size charge corrections, 20 runs: 1 to 4 s each on 4 vCPUs, summing to 52 s.", "Its runs, timed or not, include those on the perfect crystal, and the semilocal search for the defect's structures."]}}